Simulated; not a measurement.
{"formula": "C4H5CdClN2O3", "space_group": "P2_1/c", "property": "one free layer's structure and bands, and the energy to peel it off the crystal", "method": {"name": "r²SCAN+rVV10, with HSE06 for the gap that is marked so", "program": "dft", "known_error": "In our tests its exfoliation energies lay within the wide scatter of measurements for three crystals and 35% under the one measurement for a fourth, the gaps of 11 monolayers were on average a fifth narrower than tunnelling spectra give on a substrate (which itself narrows them), and the ionisation energies of three dichalcogenides were within 0.15 eV of the usual values on a substrate, so that with the narrow gaps their affinities came out 0.4 to 0.6 eV too large, while wide-gap BN's ionisation energy was 1.5 eV too small. Those tests were all without HSE06."}, "notes": ["The layers touch through hydrogen atoms and may be held by hydrogen bonds, which hold none of the crystals in our tests.", "X lies along the layer's a, and Y along its b.", "The layer's values leave out spin–orbit coupling.", "The shortest contact between the crystal's layers is O–H.", "The layer was relaxed with about 14 Å of vacuum between its images, keeping its symmetry, and wasn't tested for distortions or unstable vibrations. Its cell is converged to about 0.3% by its stress, with any steps made between relaxations in fixed cells.", "The space group and the ground state are the bulk crystal's, as are the sizes of the errors in the later notes, though their warnings about the method hold for the layer too.", "The remaining notes are on the crystal's structure and ground state.", "The gap in r²SCAN+rVV10 is typically 20 to 30% too narrow, by our tests."], "caution": "Some of these results are doubtful; see the notes after them.", "structure": {"free_layer": {"layer_group_in_its_standard_setting": "p2_1/b11", "cell": {"a": 10.096, "b": 10.771, "gamma": 90.0}, "columns": ["element", "x", "y", "height_Å"], "atoms": [["Cd", 0.6431, 0.5453, -1.093], ["Cd", 0.8569, 0.0453, -1.093], ["Cd", 0.1431, 0.9547, 1.093], ["Cd", 0.3569, 0.4547, 1.093], ["C", 0.0648, 0.4799, -1.807], ["C", 0.4352, 0.9799, -1.807], ["C", 0.0763, 0.6076, -1.743], ["C", 0.4237, 0.1076, -1.743], ["C", 0.5699, 0.9566, -1.586], ["C", 0.9301, 0.4566, -1.586], ["C", 0.6442, 0.8386, -1.477], ["C", 0.8558, 0.3386, -1.477], ["C", 0.1442, 0.6614, 1.477], ["C", 0.3558, 0.1614, 1.477], ["C", 0.0699, 0.5434, 1.586], ["C", 0.4301, 0.0434, 1.586], ["C", 0.5763, 0.8924, 1.743], ["C", 0.9237, 0.3924, 1.743], ["C", 0.5648, 0.0201, 1.807], ["C", 0.9352, 0.5201, 1.807], ["O", 0.6154, 0.5494, -3.546], ["O", 0.8846, 0.0494, -3.546], ["O", 0.579, 0.74, -1.654], ["O", 0.921, 0.24, -1.654], ["O", 0.7337, 0.3449, -1.203], ["O", 0.7663, 0.8448, -1.203], ["O", 0.2337, 0.1551, 1.203], ["O", 0.2663, 0.6552, 1.203], ["O", 0.079, 0.76, 1.654], ["O", 0.421, 0.26, 1.654], ["O", 0.1154, 0.9506, 3.546], ["O", 0.3846, 0.4506, 3.546], ["N", 0.546, 0.153, -1.504], ["N", 0.954, 0.653, -1.504], ["N", 0.6353, 0.0632, -1.407], ["N", 0.8647, 0.5632, -1.407], ["N", 0.1353, 0.4368, 1.407], ["N", 0.3647, 0.9368, 1.407], ["N", 0.046, 0.347, 1.504], ["N", 0.454, 0.847, 1.504], ["H", 0.534, 0.5031, -3.636], ["H", 0.966, 0.0031, -3.636], ["H", 0.5873, 0.6351, -3.493], ["H", 0.9127, 0.1351, -3.493], ["H", 0.1426, 0.4135, -1.966], ["H", 0.3574, 0.9135, -1.966], ["H", 0.1605, 0.6686, -1.828], ["H", 0.3395, 0.1686, -1.828], ["H", 0.578, 0.2422, -1.391], ["H", 0.922, 0.7422, -1.391], ["H", 0.078, 0.2578, 1.391], ["H", 0.422, 0.7578, 1.391], ["H", 0.6605, 0.8314, 1.828], ["H", 0.8395, 0.3314, 1.828], ["H", 0.6426, 0.0865, 1.966], ["H", 0.8574, 0.5865, 1.966], ["H", 0.0873, 0.8649, 3.493], ["H", 0.4127, 0.3649, 3.493], ["H", 0.034, 0.9969, 3.636], ["H", 0.466, 0.4969, 3.636], ["Cl", 0.0894, 0.9375, -1.411], ["Cl", 0.4106, 0.4375, -1.411], ["Cl", 0.5894, 0.5625, 1.411], ["Cl", 0.9106, 0.0625, 1.411]], "relaxed_in": "r²SCAN+rVV10"}, "bulk_crystal": {"cell": {"a": 6.837, "b": 10.279, "c": 10.858, "beta": 112.74}, "sites": [["Cd", "4e", 0.1859, 0.141, 0.4989], ["C", "4e", 0.2248, 0.1442, 0.2106], ["C", "4e", 0.2423, 0.0725, 0.0972], ["C", "4e", 0.2622, 0.5681, 0.4491], ["C", "4e", 0.2745, 0.5597, 0.5791], ["O", "4e", 0.192, 0.235, 0.6984], ["O", "4e", 0.2396, 0.0781, 0.3123], ["O", "4e", 0.4422, 0.6441, 0.9097], ["N", "4e", 0.213, 0.1391, 0.9856], ["N", "4e", 0.2247, 0.0529, 0.8979], ["H", "4e", 0.2107, 0.0868, 0.8066], ["H", "4e", 0.2784, 0.649, 0.3904], ["H", "4e", 0.3007, 0.6385, 0.6492], ["H", "4e", 0.3726, 0.5651, 0.8606], ["H", "4e", 0.3932, 0.6467, 0.9828], ["Cl", "4e", 0.2177, 0.589, 0.1139]], "relaxed_in": "r²SCAN+rVV10", "starting_structure": "a measured one from the Crystallography Open Database"}}, "values": {"exfoliation_energy_meV_per_Å2": 28.5, "exfoliation_energy_meV_per_atom": 50, "layer_band_gap_eV": 4.61, "layer_gap_is_direct": null, "layer_least_direct_gap_eV": 4.61, "layer_least_direct_gap_at": "a point 0.5 of the way from Γ to X", "layer_band_gap_hse06_eV": 5.51, "layer_ionisation_energy_eV": 6.69, "layer_electron_affinity_eV": 2.09, "layer_magnetic_order": "none", "layer_thickness_between_outermost_nuclei_Å": 7.27, "layer_strain_when_freed_percent": {"least": -1.8, "greatest": -0.8}, "layer_spacing_in_the_crystal_Å": 6.31, "shortest_contact_between_layers_Å": 1.7}, "ground_state": {"method": "r²SCAN+rVV10", "program": "dft", "energy_above_hull_meV_per_atom": 164, "magnetic_order": "none"}, "notes_on_the_results": {"notes": ["The layer changes its shape when it's freed, with atoms moving by up to 0.7 Å.", "The layer's gap comes out indirect, with its valence top at Γ and its conduction bottom at a point 0.7 of the way from Γ to X, but by under 0.1 eV, too little for the method to settle.", "In HSE06, by the DFT code, at the same positions and without spin–orbit coupling, the layer's gap is 5.51 eV, direct or nearly so. The crystal's gap in HSE06 is 5.35 eV."]}, "run_times": {"this_property": ["r²SCAN+rVV10 single point, 15 runs (64 atoms): from 15 s to 28 s (both of those: 45 k-points) on 16 vCPUs (AMD EPYC), summing to 5.2 min.", "r²SCAN+rVV10 relaxation in a fixed cell, 7 runs (64 atoms): from 55 s (9 k-points, cell with vacuum, 7 steps) to 1.9 min (45 k-points, 20 steps) on 16 vCPUs (AMD EPYC), summing to 8.6 min.", "r²SCAN+rVV10 single point with band energies, 2 runs (64 atoms, 9 k-points, cell with vacuum): 60 s (bands at 25 k-points) and 70 s (bands at 31 k-points) on 16 vCPUs (AMD EPYC).", "HSE06 single point with band energies, 2 runs (64 atoms): 49 s (12 k-points, bands at 6 k-points) and 2.0 min (4 k-points, bands at 4 k-points, cell with vacuum) on 32 vCPUs (AMD EPYC).", "Together these used 5.8 vCPU-hours."]}}